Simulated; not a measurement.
{"formula": "La2MgCu4Si3", "space_group": "P-4m2", "property": "relaxed structure and formation energy", "method": {"name": "r²SCAN", "program": "dft", "known_error": "On alloys and other crystals with few anions or none in our tests, it missed measured formation enthalpies by 0.05 eV per atom and volumes by 1.5% on average. Its competing phases and elements may have used any of our builds. Put on one zero, their energies agreed within 0.13 meV per atom in nine of ten, but about one magnetic run in fifty ended in another state."}, "notes": ["A learned potential took the relaxation's first steps, and DFT finished it. No distortion of lower symmetry was looked for, except any that an order of spins or orbitals brings, so the crystal may be unstable against one.", "The hull is built from a list of measured and predicted phases of these elements, in the same method. Most of those were relaxed by a learned potential and then loosely by DFT, which in a few left the potential's cell as it was.", "In our tests the cohesive energies of 22 transition metals missed by 0.4 eV per atom on average, and a compound carries its elements' errors in proportion.", "The states at the Fermi level are averaged over about 0.1 eV.", "A label such as Cu1 counts that element's sites, in the structure's order.", "The formation energy is relative to double hcp La, hcp Mg, fcc Cu and diamond Si.", "Our list of phases has no other structure of this formula, so none was compared."], "structure": {"cell": {"a": 4.181, "c": 10.187}, "sites": [["La", "2g", 0, 0.5, 0.2661], ["Mg", "1a", 0, 0, 0], ["Cu", "1c", 0.5, 0.5, 0.5], ["Cu", "1d", 0, 0, 0.5], ["Cu", "2g", 0, 0.5, 0.8594], ["Si", "1b", 0.5, 0.5, 0], ["Si", "2g", 0, 0.5, 0.6254]], "relaxed_in": "r²SCAN", "before_relaxation": {"source": "a calculated one from the Alexandria database", "space_group": "P-4m2", "cell": {"a": 4.192, "c": 10.241}, "sites": [["La", "2g", 0, 0.5, 0.2666], ["Mg", "1a", 0, 0, 0], ["Cu", "1c", 0.5, 0.5, 0.5], ["Cu", "1d", 0, 0, 0.5], ["Cu", "2g", 0, 0.5, 0.8587], ["Si", "1b", 0.5, 0.5, 0], ["Si", "2g", 0, 0.5, 0.6259]]}}, "values": {"formation_energy_eV_per_atom": -0.498, "energy_above_hull_meV_per_atom": 42, "cohesive_energy_eV_per_atom": 4.41, "band_gap_eV": 0.0, "states_at_fermi_level_per_eV_per_atom": 0.42, "unenhanced_sommerfeld_coefficient_mJ_per_K2_per_mol_of_atoms": 1.0, "density_g_per_cm3": 5.97, "volume_Å3_per_atom": 17.8, "magnetic_order": "none", "dimensions_of_bonding": 3, "is_polar": false, "nearest_neighbours_Å": {"Cu–Si": 2.38, "Mg–Cu": 2.53, "La–Si": 3.16}, "neighbours": {"La": "6 Si (4 at 3.16 and 2 at 3.42 Å), 8 Cu (4 at 3.17 and 4 at 3.22 Å) and 2 Mg at 3.42 Å [1 more Si at 3.66 Å]", "Mg": "4 Cu at 2.53 Å, 4 Si at 2.96 Å and 4 La at 3.42 Å [distorted cuboctahedron]", "Cu1 and Cu2": "4 Si at 2.45 Å, 4 Cu at 2.96 Å and 4 La at 3.17 Å", "Cu3": "3 Si (1 at 2.38 and 2 at 2.53 Å), 2 Mg at 2.53 Å and 4 La at 3.22 Å", "Si1": "4 Cu at 2.53 Å, 4 Mg at 2.96 Å and 4 La at 3.42 Å [distorted cuboctahedron]", "Si2": "5 Cu (1 at 2.38 and 4 at 2.45 Å) and 4 La at 3.16 Å [1 more La at 3.66 Å]"}, "shortest_distances_of_other_pairs_Å": {"Si–Si": 3.91}, "lowest_mixture_of_other_formulas": [{"formula": "La3Cu2Si4", "space_group": "C2/m", "share_of_atoms": 0.45, "formation_energy_eV_per_atom": -0.773, "structure_is_from": "Alexandria"}, {"formula": "MgCu2", "space_group": "Fd-3m", "share_of_atoms": 0.3, "formation_energy_eV_per_atom": -0.126, "structure_is_from": "the Materials Project"}, {"formula": "LaCu2Si2", "space_group": "I4/mmm", "share_of_atoms": 0.25, "formation_energy_eV_per_atom": -0.615, "structure_is_from": "the Materials Project"}], "energy_above_that_mixture_meV_per_atom": 42}, "notes_on_the_results": {"notes": ["No lower state came from starting with parallel or opposed spins."]}, "run_times": {"relaxation_and_ground_state": ["The learned potential PET-MAD, first guess at the structure, which DFT may not use (10 atoms): 11 s on 4 vCPUs (AMD EPYC).", "r²SCAN single point, 8 runs (10 atoms): from 11 s (196 k-points, light settings) to 28 s (196 k-points, spin-polarised, light settings) on 4 vCPUs (AMD EPYC), summing to 2.6 min.", "r²SCAN single point, 4 runs (20 atoms, spin-polarised, light settings): from 15 s (98 k-points) to 32 s (108 k-points) on 16 vCPUs (AMD EPYC), summing to 90 s.", "r²SCAN relaxation, 2 runs (10 atoms, 5 steps): 13 s (256 k-points) and 18 s (486 k-points) on 16 vCPUs (AMD EPYC).", "r²SCAN single point with band energies (10 atoms, 256 k-points, bands at 126 k-points): 13 s on 16 vCPUs (AMD EPYC).", "Together these used 47 vCPU-minutes."]}}